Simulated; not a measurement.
{"formula": "WCo2B4", "space_group": "Immm", "property": "orbital make-up of the electronic states", "method": {"name": "r²SCAN, with Löwdin's projections of the states", "program": "our DFT code", "known_error": "In our tests on 61 crystals, our DFT code and VASP agreed within 0.05 eV on a centre and 1 point on a share nine times in ten, but another choice of orbitals often changes a share by 10 to 60% of itself, and typically moves a centre by 0.1 eV, or by 0.3 for an early metal's d and 0.7 for a metal's p."}, "notes": ["Our DFT code projects the states on free atoms' orbitals, made orthogonal by Löwdin's method, and our own script averages over energy, so counts and shares are approximate.", "A shell's centre is the mean energy of the middle 80% of its filled states, over all its element's atoms, and its marks are the means around their 10% and 90% points. Its count includes its share of the bonds, so a formally empty shell has one too.", "Energies are from the Fermi level, and states are counted down to −12 eV, or −17 for W 5d and B 2p. A shell may have gaps between its marks, so its centre is a mean and needn't be a level. Weight in a distant band can pull a mark far out, and the centre too.", "Densities of states are of both spins, and are converged to about 5%, except beside narrow peaks and in dips. Those at the Fermi level are averaged over about 0.1 eV, so beside a steep edge they take in its tail.", "The rest of the states lies in shells that aren't named, such as most elements' outer s, or in no orbital, as between the atoms. Most metals' empty p shells aren't projected on, so their neighbours' counts and shares take in part of that weight.", "These states are calculated without spin–orbit coupling, which would split W 5d.", "The remaining notes are on the crystal's structure and ground state.", "r²SCAN puts the magnetic metals Cr, Fe and Co too low in energy beside many of their compounds, so one that has been made can seem unstable, most of all where that element is among its competing phases."], "values": {"filled_shells": {"W 5d": {"electrons_per_atom": 4.9, "centre_eV": -5.23, "lower_mark_eV": -10.8, "upper_mark_eV": -1.2}, "Co 3d": {"electrons_per_atom": 7.8, "centre_eV": -2.58, "lower_mark_eV": -5.4, "upper_mark_eV": -0.9}, "B 2p": {"electrons_per_atom": 2.6, "centre_eV": -6.52, "lower_mark_eV": -11.3, "upper_mark_eV": -3.2}}, "states_at_the_fermi_level_per_eV_per_atom": 0.22, "mean_states_per_eV_per_atom_in_ranges_from_the_fermi_level": {"−1.5 to 0 eV": 0.58, "−0.3 to 0 eV": 0.22, "0 to 0.3 eV": 0.25, "0 to 1.5 eV": 0.37}, "shares_at_the_fermi_level_percent": {"Co 3d": 62, "W 5d": 19, "B 2p": 16, "the rest": 3}, "states_at_the_fermi_level_per_eV_per_atom_of_its_element": {"W 5d": 0.3, "Co 3d": 0.49, "B 2p": 0.062}}, "structure": {"cell": {"a": 3.011, "b": 3.057, "c": 12.358}, "sites": [["W", "2a", 0, 0, 0], ["Co", "4j", 0.5, 0, 0.1854], ["B", "4i", 0, 0, 0.4251], ["B", "4j", 0.5, 0, 0.3478]], "relaxed_in": "r²SCAN", "starting_structure": "a calculated one, made by putting other elements into a structure from the Materials Project or the Crystallography Open Database and relaxing it with the learned potential PET-OMat"}, "ground_state": {"method": "r²SCAN", "program": "our DFT code", "energy_above_hull_meV_per_atom": 36, "magnetic_order": "none"}, "notes_on_the_results": {"notes": ["Within 1.5 eV of the Fermi level the density of states, per eV and atom and averaged over about 0.1 eV, is highest (1.33) at −1.45 eV. It stays above half of that from −1.98 to −0.88 eV, which reaches beyond those 1.5 eV. Within 1.5 eV of the Fermi level it is lowest (0.18) at −0.35 eV."]}, "run_times": {"this_property": ["Our DFT code, r²SCAN single point with density of states (7 atoms, 12×12×12 k-mesh, 22×22×22 k-mesh for the density of states): 19 s on 16 vCPUs (AMD EPYC)."]}}